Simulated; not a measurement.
{"formula": "Ba2Ge", "space_group": "Pnma", "property": "point defect", "of": {"defect": "La on Ba's site", "site": ["Ba", "4c", 0.1466, 0.25, 0.5846]}, "method": {"name": "HSE06 supercell at one k-point, with the atoms held where r²SCAN left them after a search in PBEsol, and corrected for its size", "program": "VASP 6.6.1, with our DFT code for the band gap and the permittivities, and pydefect 0.10.1 for the correction", "known_error": "Twenty donors' levels were 0.13 eV from measured ones on average, but the eight deeper than 0.1 eV were 0.3 off and the worst 1.2."}, "notes": ["Only the nearest neighbours are listed, so longer bonds may be left out.", "A shallow level's depth isn't the hybrid's own, since the model takes its mass and permittivity from the study in r²SCAN."], "caution": "Some of these results are doubtful; see the notes after them.", "values": {"host_band_gap_eV": 0.31, "stable_charges": [1, 0], "further_charges_may_be_stable": true, "transition_levels": [{"charges": "+1/0", "above_valence_band_eV": 0.31, "below_conduction_band_eV": 0.0, "kind": "shallow donor"}]}, "structure": {"cell": {"a": 8.485, "b": 5.443, "c": 10.143}, "sites": [["Ba", "4c", 0.0173, 0.25, 0.1716], ["Ba", "4c", 0.1466, 0.25, 0.5846], ["Ge", "4c", 0.2491, 0.25, 0.9017]], "relaxed_in": "r²SCAN", "starting_structure": "a measured one from the Crystallography Open Database"}, "ground_state": {"method": "r²SCAN", "program": "our DFT code", "energy_above_hull_meV_per_atom": 0, "magnetic_order": "none"}, "notes_on_the_results": {"notes": ["Charges from +1 to −1 were calculated, in a supercell of 48 atoms whose images lie 13.2 Å apart. There, at one mean-value k-point, away from Γ, VASP relaxed eleven defect structures with PBEsol, and then, with r²SCAN, the best at each charge that the defect held. A relaxation stops, often at its first step in the second functional, once it is predicted to gain under 4 meV more in the first or 8 meV in the second, and that gain is counted. One that runs out of steps may have up to 50 meV left. The size correction (after Kumagai and Oba) uses a static permittivity of 25 to 38 by axis, from our DFT code's perturbation theory with r²SCAN. That functional gives this crystal a direct gap of only 0.19 eV, so the permittivity is a rough one, from a coarse k-mesh that avoids the points of high symmetry. Of two sites it is on the one that is lowest at a charge of +1, by 0.49 eV in PBEsol. Its other charges were started only there, and on another site its levels may differ.", "VASP then ran HSE06 on two of the defect's structures and on the perfect cell, with the atoms held. Those are the states that were stable in r²SCAN or might become so, with any other spin that lay lowest in PBEsol but that neither of the two could hold, and the hybrid hasn't tested any other charge. The valence-band top is the perfect cell's highest level, moved by r²SCAN's step from its k-point to the true top, and the gap of 0.3 eV is HSE06's by our DFT code.", "As the Fermi level rises through the gap, the defect's charge goes from +1 to 0. (+1/0) is shallow: no deeper state of its electron was found, and a hydrogen-like model with a calculated band mass of 0.28 free-electron masses binds it by under 0.01 eV. No negative state was found to be stable in the gap.", "Counting from the valence-band top, the study from r²SCAN's energies, in the same gap, has (+1/0) shallow, under 0.01 eV from the conduction-band bottom by a hydrogen-like model.", "At a charge of +1, it has 4 Ge at 3.11 to 3.16 Å and 4 Ba at 3.88 to 4.05 Å, where Ba had 4 Ge at 3.33 to 3.41 Å and 4 Ba at 3.93 to 4.04 Å.", "In HSE06 some of the charge is in a band at a charge of 0, so that state is left out.", "Where La has a partly filled d or f shell, its levels are less sure, since its structures and spins come from semilocal functionals, and a hybrid too can misplace such a shell. At a charge of −1 the extra electrons spread widely from each of the search's usual starting structures that settled in PBEsol, whose conduction band lies too low. So four distorted starting structures were relaxed again at a k-point where that band lies 0.28 eV higher. None gave a settled structure with those electrons localised in the gap. A DX centre isn't ruled out.", "These further numbers aren't settled. A state at a charge of 0 isn't counted, since some of the charge is in a band. If it is counted, then by HSE06's own states, at +1 and 0, (+1/0) lies 0.32 eV inside the conduction band. The energy of so spread an electron depends on the cell. At its one k-point, the perfect crystal's lowest empty level lies 0.45 eV above the conduction-band bottom, and the electron gains up to 0.07 eV by exchange with itself.", "The remaining notes are on the crystal's structure and ground state.", "In r²SCAN, a gap as narrow as this crystal's is often half the real one, or less."]}, "run_times": {"this_property": ["Our DFT code, r²SCAN single point, 2 runs (12 atoms): 12 s (24 k-points) and 19 s (90 k-points) on 4 vCPUs (AMD EPYC).", "Our DFT code, HSE06 single point with band energies, 2 runs (12 atoms, 32 k-points): 1.9 min (bands at 2 k-points) and 2.0 min (bands at 4 k-points) on 32 vCPUs (AMD EPYC).", "Our DFT code, r²SCAN single point with band energies (12 atoms, 54 k-points, bands at 4 k-points): 17 s on 4 vCPUs (AMD EPYC).", "Our DFT code, r²SCAN DFPT permittivity and Born charges with their ground state (12 atoms, 24 k-points): 3.1 min on 16 vCPUs (AMD EPYC).", "Our DFT code, r²SCAN DFPT Γ-point phonons with their ground state (12 atoms, 24 k-points): 9.8 min on 16 vCPUs (AMD EPYC).", "pydefect, finite-size charge corrections, 11 runs: 2 to 3 s each on 4 vCPUs (AMD EPYC), summing to 25 s.", "Its runs, timed or not, include those on the perfect crystal, and the semilocal search for the defect's structures."]}}